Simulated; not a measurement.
{"molecule": "BO", "what": "The cross section and rate for the ionisation of boron monoxide by electrons, with its polarisability, in the gas", "formula": "BO", "about": "Each species is calculated as one molecule in vacuum, in its lowest form found. Molecules are chosen to fill series, and some have never been made.", "series": ["The ions of MO, in the gas", "The ions of BOFₙ, in the gas", "The ions of BOClₙ, in the gas"], "method": {"structure": "The lowest form found of the neutral, a doublet, from starts that the learned potential OrbMol-v2 proposed. It was relaxed in ωB97X-D3(BJ), in PySCF.", "cross_section": "The binary-encounter-Bethe (BEB) model of Kim and Rudd (Phys. Rev. A 50, 3954), a formula with no fitted constant, on the binding and kinetic energies of Hartree–Fock orbitals from PySCF 2.15.1. Those are in def2-TZVP. The level with the largest share (99%) of the orbital that ωB97X-D3(BJ)'s ion lacks is moved to ωB97M-V's vertical ionisation energy, as is any that lies above that, and the others keep Hartree–Fock's energies, which are often too deep. The rates depend strongly on those levels, so they're rougher than the peak. It's the total over all the ions that a collision gives, but leaves out excitation followed by autoionisation. Orbitals of like energies are listed together.", "on_G₀W₀'s_levels": "The same sum, on ωB97X-D3(BJ)'s orbitals in that basis, with their binding energies from PySCF's G₀W₀ (density-fitted, by analytic continuation), and with no level moved. Each estimates a band of the photoelectron spectrum, without spin–orbit coupling, though beyond about 20 eV a real band often breaks up into satellites. Levels that DFT puts deeper than 40 eV only keep DFT's energies, and are marked so. A level's make-up is Löwdin's, in the free atoms' orbitals. Each spin has levels of its own, which only roughly stand for the ion's multiplets.", "dipole_and_polarisability": "ωB97M-V without its VV10 term, in PySCF, with all electrons in x2c-TZVPPall and diffuse functions. The polarisability is the electronic part alone, from the dipole in small static fields."}, "checks_against_measurements": ["On 13 measured peak cross sections of main-group molecules (etchants, CO2 and halides of Si, Ga, Ge and Sn), BEB on Hartree–Fock's levels is off by a mean of 1.54 Å² (20.6%), and it misses the limits that were set beforehand (20% in values, 50% in their differences, and 85% of those with the right sign). Its mean signed error is -9.8%, and its largest is 3.71 Å². Its differences between related molecules are 38% off, and 10 of the 11 that are clearly not zero have the right sign. On those 13, BEB on G₀W₀'s levels is off by 22.7%, and misses the limits too. On 7 more (alcohols, oxides of nitrogen and C2H2), which are too few to judge, the two are off by 12.5% and 20.6%, or 16.1% and 19.5% with a rough value for SiMe4.", "The rates, and the cross sections away from the peak, aren't checked.", "On 240 measured photoelectron bands up to 20 eV, of 50 small closed-shell molecules with no metal (matched in order), G₀W₀ is off by a mean of 0.24 eV (1.6%) and at most 1.0 eV, which passes the limit of 3% that was set beforehand. On 58 measured first bands of closed shells, many with heavy atoms, G₀W₀ is off by a mean of 0.15 eV (1.3%) and at most 0.5 eV, which passes the limit of 3% that was set beforehand. Radicals' aren't checked.", "On 16 measured polarisabilities (of hydrides, halides, three metallocenes and OsO4), ωB97M-V is off by a mean of 0.31 Å³ (3.6%), which passes the limit of 6% that was set beforehand, as do its trends. It had no case like this one, so this counts as unchecked."], "vertical_ionisation_energy_eV": {"ωB97M-V": 12.98, "PBE0-D3(BJ)": 13.24, "r²SCAN-D4": 13.28, "B2GP-PLYP-D3(BJ)": 13.03, "CCSD(T)": 12.99}, "Hartree–Fock_orbitals_[binding_eV,kinetic_eV,electrons]": [[13.9, 47.1, 2], [14.2, 31.5, 1, "moved to the ionisation energy"], [14.9, 55.5, 2], [17.4, 67.7, 1], [17.7, 64.1, 1], [36.4, 77.7, 2], [209.0, 296.6, 2], [559.8, 794.5, 2]], "BEB_cross_section_Å²": {"15 eV": 0.128, "20 eV": 0.772, "30 eV": 1.78, "50 eV": 2.67, "70 eV": 2.96, "100 eV": 2.99, "200 eV": 2.51, "500 eV": 1.54, "1000 eV": 0.954}, "its_peak": {"eV": 87, "Å²": 3.0}, "BEB_rate_coefficient_for_Maxwellian_electrons_m³_per_s": {"kT = 2 eV": {"value": 2.1e-17, "with_the_methods'_highest_and_lowest_ionisation_energies": [1.9e-17, 2.1e-17]}, "kT = 3 eV": {"value": 2.8e-16, "with_the_methods'_highest_and_lowest_ionisation_energies": [2.6e-16, 2.8e-16]}, "kT = 5 eV": {"value": 2.6e-15, "with_the_methods'_highest_and_lowest_ionisation_energies": [2.5e-15, 2.6e-15]}, "kT = 10 eV": {"value": 1.7e-14, "with_the_methods'_highest_and_lowest_ionisation_energies": [1.7e-14, 1.7e-14]}}, "on_G₀W₀'s_levels": {"G₀W₀_levels_[binding_eV,kinetic_eV,electrons,make-up]": [[13.2, 32.6, 1, "54% B 2s, 27% B 2p"], [13.9, 52.6, 4, "77% O 2p"], [15.7, 68.1, 1, "81% O 2p"], [16.1, 65.0, 1, "72% O 2p"], [31.2, 79.2, 2, "70% O 2s"], [188.6, 296.1, 2, "99% B 1s", "DFT's"], [523.3, 793.8, 2, "100% O 1s", "DFT's"]], "BEB_cross_section_Å²": {"15 eV": 0.155, "20 eV": 0.874, "30 eV": 1.92, "50 eV": 2.87, "70 eV": 3.16, "100 eV": 3.19, "200 eV": 2.67, "500 eV": 1.64, "1000 eV": 1.01}, "its_peak": {"eV": 86, "Å²": 3.21}, "BEB_rate_coefficient_for_Maxwellian_electrons_m³_per_s": {"kT = 2 eV": 2.3e-17, "kT = 3 eV": 3.1e-16, "kT = 5 eV": 2.9e-15, "kT = 10 eV": 1.8e-14}, "agreement": "Its first level, at 13.17 eV, is 1% above ωB97M-V's vertical ionisation energy. Its peak is 7% above that on Hartree–Fock's levels, and its rate at kT = 3 eV is 12% above theirs."}, "in_ωB97M-V": {"dipole_moment_D": 2.46, "mean_polarisability_Å³": 2.55}, "atoms_in_ωB97X-D3(BJ)_Å": "B 0.000 0.000 0.000; O -0.787 -0.902 -0.119", "run_times": ["ωB97X-D3(BJ) relaxations of a neutral species, with its vibrations, and its single points in four functionals and with spin–orbit coupling, and its ions at that structure, its Hartree–Fock orbitals and its dipole in small fields, in PySCF (2 atoms): 32 s on 4 vCPUs (AMD EPYC).", "ωB97X-D3(BJ) single points of a neutral and its cation, with the neutral's Hartree–Fock orbitals and G0W0 levels, in PySCF (2 atoms): 6 s on 4 vCPUs (AMD EPYC)."]}